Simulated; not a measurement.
{"formula": "AgAu5Al", "space_group": "P4/mmm", "property": "electric field gradients and quadrupole couplings", "method": {"name": "r²SCAN", "program": "dft", "known_error": "These runs use's own PAW data, which differ from the ground state's."}, "notes": ["The gradients are for atoms at rest. Vzz is the tensor's principal value of largest size. A coupling is the size of eQVzz/h, for the isotope's tabulated quadrupole moment Q (Stone, IAEA, INDC(NDS)-0833, 2021). A site's number counts its element's sites in the structure's order.", "Spin–orbit coupling is left out, which can move the gradients at and beside Au. In our tests it moved some heavy elements' by next to nothing, and Bi's in Bi₂Se₃ by over half."], "caution": "Some of these results are doubtful; see the notes after them.", "values": {"sites": {"Ag": {"Vzz_1e21_V_per_m2": null}, "Au1": {"Vzz_1e21_V_per_m2": -2.71, "asymmetry": 0.0, "Vzz_axis": "along c", "isotope": "197Au", "quadrupole_coupling_size_MHz": 35.8, "highest_NQR_line_MHz": 17.9}, "Au2": {"Vzz_1e21_V_per_m2": 3.27, "asymmetry": 0.28, "Vzz_axis": "at right angles to c", "isotope": "197Au", "quadrupole_coupling_size_MHz": 43.3, "highest_NQR_line_MHz": 21.9}, "Al": {"Vzz_1e21_V_per_m2": 0.48, "asymmetry": 0.0, "isotope": "27Al", "quadrupole_coupling_size_MHz": 1.71, "highest_NQR_line_MHz": 0.514}}}, "structure": {"cell": {"a": 4.182, "c": 7.15}, "sites": [["Ag", "1a", 0, 0, 0], ["Au", "1c", 0.5, 0.5, 0], ["Au", "4i", 0, 0.5, 0.287], ["Al", "1d", 0.5, 0.5, 0.5]], "relaxed_in": "r²SCAN", "starting_structure": "a calculated one from the Alexandria database"}, "ground_state": {"method": "r²SCAN", "program": "dft", "energy_above_hull_meV_per_atom": 2, "magnetic_order": "none"}, "notes_on_the_results": {"notes": ["In 10²¹ V/m², Vzz comes out as +0.4 (asymmetry 0.00) at Ag. That isn't given as a value, since it changes much with the k-points.", "At Au1, a coarser mesh of k-points changes the gradient by 12%.", "By Löwdin's projections in the DFT code, Au1's d orbitals hold 9.77 electrons, and dxy + dx²−y² − (dxz + dyz)/2 − dz² is +0.02, with z along the axis of Vzz; Au2's d orbitals hold 9.72 electrons, and dxy + dx²−y² − (dxz + dyz)/2 − dz² is −0.07, with z along the axis of Vzz. These counts move charge from anions to cations, so they compare only between sites with like neighbours, and to about 0.03 electron. A positive imbalance makes Vzz more positive, but uneven p orbitals, which aren't counted, often outweigh it.", "The gradient at Au1 and Au2 is less sure than the known error says. Those of linear gold(I) were 11 to 38% too small, and those of square-planar gold(III) up to 1.9 mm/s off, most of all where the measured one is near zero.", "At Al, a coarser mesh of k-points may change the gradient by up to a quarter, or by 0.04 × 10²¹ V/m² where it is small."]}, "run_times": {"this_property": ["r²SCAN single point with electric field gradients (7 atoms, 3,150 k-points): 57 s on 4 vCPUs (Intel Xeon).", "r²SCAN single point with electric field gradients on a coarser k-mesh as a check (7 atoms, 1,452 k-points): 43 s on 4 vCPUs (Intel Xeon).", "r²SCAN single point (7 atoms, 720 k-points): 17 s on 4 vCPUs (AMD EPYC).", "Together these used 7.8 vCPU-minutes."]}}